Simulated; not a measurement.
{"formula": "C8H4F6N4Zn", "space_group": "P6_4", "property": "refractive index and optical absorption", "method": {"name": "r²SCAN+rVV10 by independent particles, moved to HSE06's gap, without excitons, local fields, phonons or spin–orbit coupling", "program": "dft", "known_error": "In our tests on 54 crystals with direct gaps over 1.2 eV, it missed the refractive index measured below the gap by 3% on average, while Abbe numbers were about a quarter too high, and absorption near the edge was often only half the measured."}, "notes": ["The onsets rest on HSE06's gap, which is too narrow in such halides, and leave out excitons, which lower a real edge and so take back part of that error. In our tests on five, that gap lay from 1.5 eV under the measured edge of absorption to 0.3 above it.", "The remaining notes are on the crystal's structure and ground state.", "The gap in r²SCAN+rVV10 is typically 20 to 30% too narrow, by our tests."], "caution": "The crystal's structure or ground state is in some doubt; see the notes after the results.", "structure": {"cell": {"a": 8.375, "c": 13.057}, "sites": [["Zn", "3b", 0.5, 0.5, 0.0009], ["C", "6c", 0.0375, 0.2491, 0.8147], ["C", "6c", 0.1115, 0.8583, 0.5633], ["C", "6c", 0.2413, 0.7226, 0.4908], ["C", "6c", 0.2903, 0.579, 0.465], ["N", "6c", 0.125, 0.4187, 0.7683], ["N", "6c", 0.1314, 0.7063, 0.5691], ["H", "6c", 0.0262, 0.8796, 0.6169], ["H", "6c", 0.0933, 0.8611, 0.7882], ["F", "6c", 0.17, 0.4513, 0.399], ["F", "6c", 0.1958, 0.5427, 0.0872], ["F", "6c", 0.1945, 0.7065, 0.2158]], "relaxed_in": "r²SCAN+rVV10", "starting_structure": "a measured one from the Crystallography Open Database"}, "values": {"refractive_index_at_long_wavelengths": 1.6, "electronic_permittivity": 2.56, "refractive_index_at_589_nm": 1.62, "refractive_index_at_589_nm_by_polarisation": {"across c": 1.63, "along c": 1.62}, "birefringence_at_long_wavelengths": 0.007, "birefringence_at_589_nm": 0.01, "abbe_number": 37, "onset_of_direct_absorption_at_1_per_μm_eV": 5.78, "onset_above_band_gap_eV": 0.08, "onset_of_direct_absorption_at_10_per_μm_eV": 5.78, "direct_absorption_at_589_nm_per_μm": 0, "efficiency_of_an_ideal_solar_cell_0.5_μm_thick_by_direct_absorption_percent": 0.0}, "ground_state": {"method": "r²SCAN+rVV10", "program": "dft", "energy_above_hull_meV_per_atom": 264, "magnetic_order": "none"}, "notes_on_the_results": {"notes": ["Every transition is moved up by 0.91 eV, which makes the least direct gap 5.78 eV, as in HSE06. The band gap in HSE06 is 5.70 eV, and without phonons nothing is absorbed between the two.", "The transition across r²SCAN+rVV10's least direct gap, at L, is weak: its Kane energy 2|p|²/m is 0.16 eV, as a mean over polarisations (0.18 across c and 0.11 along c). That is summed over the 2 transitions within about 0.03 eV of the lowest. The first transition at that point whose mean Kane energy is 1 eV or more lies 0.19 eV higher. But absorption is strong just above that gap, so the transition across the least direct gap doesn't describe the edge.", "Up to 13 eV, the mean ε₂, smoothed by 0.1 eV, has peaks of 4.0 at 6.1 eV, 4.5 at 7.2 eV, 1.4 at 8.2 eV and 0.87 at 9.5 eV.", "The remaining notes are on the crystal's structure and ground state.", "Its volume ends 8% smaller than in the measured structure from which it began."]}, "run_times": {"this_property": ["HSE06 single point with band energies (69 atoms, 18 k-points, bands at 3 k-points): 62 s on 32 vCPUs (AMD EPYC).", "r²SCAN+rVV10 single point with independent-particle optics (69 atoms, 48 k-points, 346 bands, k·p interpolation between the k-points): 51 s on 16 vCPUs (AMD EPYC).", "r²SCAN+rVV10 single point with independent-particle optics (69 atoms, 48 k-points, 1 k-point for the optics, 119 empty bands): 47 s on 16 vCPUs (AMD EPYC).", "Together these used 59 vCPU-minutes."]}}